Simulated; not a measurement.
{"formula": "Tl4Ta2S11", "space_group": "P-1", "property": "the band gap in LAK, TASK, mTASK or HLE17, semilocal stand-ins for a hybrid", "method": {"name": "a meta-GGA made for gaps, starting from the crystal as relaxed in r²SCAN+rVV10", "program": "VASP 6.6.1", "settings": {"functional": "TASK"}, "run_in": "TASK", "in_general": "Each meta-GGA is self-consistent on the ground state's structure and magnetic order, without spin–orbit coupling. Against measured gaps, our mean signed errors for s–p semiconductors and for insulators over 4.5 eV were: TASK +0.1 and −0.5 eV, mTASK +0.4 and +0.5, LAK −0.2 and −2.4, HLE17 −0.3 and −1.7, and r²SCAN −0.6 and −2.5. All were low for oxides with empty d shells, and TASK averaged −0.7 in oxides and fluorides. VASP gives the levels, and our own scripts find the band edges. Any check in GPAW calls Libxc through a wrapper of our own for LAK and HLE17, and makes some of its PAW files afresh.", "caveats": ["With Tl, Pb or Bi, TASK's gaps lay 0.9 eV over the measured ones on average in our 15 tests, partly for want of spin–orbit coupling."]}, "notes": ["With Tl, Pb or Bi, TASK's gaps lay 0.9 eV over the measured ones on average in our 15 tests, partly for want of spin–orbit coupling."], "structure": {"cell": {"a": 7.716, "b": 8.872, "c": 13.251, "alpha": 73.02, "beta": 88.76, "gamma": 85.9}, "sites": [["Tl", "2i", 0.0035, 0.278, 0.3834], ["Tl", "2i", 0.2494, 0.5902, 0.9169], ["Tl", "2i", 0.2819, 0.0278, 0.9316], ["Tl", "2i", 0.4347, 0.2391, 0.522], ["Ta", "2i", 0.1644, 0.8887, 0.3105], ["Ta", "2i", 0.3824, 0.631, 0.198], ["S", "2i", 0.0295, 0.3208, 0.616], ["S", "2i", 0.0966, 0.9337, 0.7484], ["S", "2i", 0.1028, 0.5589, 0.1532], ["S", "2i", 0.1081, 0.8003, 0.1318], ["S", "2i", 0.1322, 0.1381, 0.1693], ["S", "2i", 0.2296, 0.9593, 0.4571], ["S", "2i", 0.2307, 0.5989, 0.3903], ["S", "2i", 0.3826, 0.5156, 0.685], ["S", "2i", 0.4583, 0.3467, 0.257], ["S", "2i", 0.4666, 0.8675, 0.2465], ["S", "2i", 0.4813, 0.2994, 0.9636]], "relaxed_in": "r²SCAN+rVV10", "starting_structure": "a measured one from the Crystallography Open Database"}, "values": {"band_gap_in_TASK_in_eV": 1.96, "excess_of_the_least_direct_gap_over_the_band_gap_in_TASK_in_eV": 0.06}, "notes_on_the_results": {"notes": ["Band gap in TASK, by VASP, on the structure that r²SCAN+rVV10 gave: 1.96 eV, indirect, from a point near k = (−0.16, 0.22, 0.04) to a point near k = (−0.18, 0.46, 0.48). At their nearest, the two edges' k-points lie 0.24 Å⁻¹ apart. The least direct gap is 2.02 eV, at a point near k = (−0.17, 0.38, 0.28). Here k is in the reciprocal axes of the conventional cell.", "Band gap in r²SCAN+rVV10 itself, by our DFT code in the ground state: 1.59 eV, indirect, from a point near k = (−0.16, 0.21, 0.04) to the zone-boundary point k = (0, 0, 0.5)."]}, "run_times": {"this_calculation": ["VASP, TASK ground state and band-edge search (34 atoms, 18 k-points): 80 min on 16 vCPUs (Intel Xeon)."]}}